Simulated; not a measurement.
{"fragment": "Rh(hfac)(CO)2", "formula": "RhC7HO4F6", "covered_by": "NH*, 10 in the cell, or 5.6 a nm²", "abbreviations": {"hfac": "hexafluoroacetylacetonate, C5HO2F6"}, "face": "Rh(211)", "about": "Part of a network of reactions for the thermal atomic layer deposition of Rh on itself. The slab was cut from the crystal at rev-vdW-DF2's lattice (a = 3.811 Å), and is 8.4 Å thick, with its lowest 50% of atoms held. It has (111) terraces three atoms wide, between (100) steps. In rev-vdW-DF2's tests of this slab with Cl, CO and an adatom, a finer k-mesh than the energies' moved an energy of adsorption by up to 0.02 eV (1.3%), a wider cell (where the site was the same) by 0.006 eV (0.4%), and more held layers by 0.03 eV (1.7%), where the percentages are of those energies' mean size. The clean slab has no moment in rev-vdW-DF2, but r²SCAN+rVV10 has a magnetic state that is 2 meV an atom lower, which isn't used.", "method": "Plane-wave PAW DFT in our DFT code. rev-vdW-DF2 made the structures and vibrations, from starts that learned potentials proposed, and r²SCAN+rVV10, optB88-vdW and RPBE are single points on those structures. optB88-vdW is close kin to rev-vdW-DF2, so their agreement shows little. RPBE has no dispersion, so it binds large fragments too weakly, to the slab and to each other. A star marks what is adsorbed. Energies are electronic, with no zero-point energy unless they say so. PET-MAD ran with D3 dispersion. The slab is Rh120, with its lowest 60 atoms held, in a cell of 1.78 nm² by 27.5 Å, with a dipole correction. Its k-mesh is 2×2 shifted for structures and 2×2 shifted for energies, which are extrapolated from a Gaussian smearing of 0.2 eV. Each energy had a search for lower electronic states. rev-vdW-DF2's also tested for a magnet, and the other methods have spin only where it found one. In a bond or a structure the slab's atoms are marked (s) and the layer's (l), and z is from the slab's highest atom under the layer alone. Atoms count as bonded within 1.22 times the sum of their covalent radii plus 0.1 Å, and hollows of different stacking aren't told apart. Wavenumbers are with the slab held still, so by the reduced mass the stretch of a bond to one of its atoms is too low, by up to about half where that atom is much the lighter. The layer is held still too, so the stretch of a heavy atom's bond to one of its light atoms can be several times too low. The layer's copies are spectators, and whatever the equation names is added to them. Every structure has that same count, which stay whole on the slab but are arranged anew, and its energy is taken against the layer alone, as its own search arranged it, which needn't be the lowest way. What is added can squeeze the spectators into the rest of a small cell, which can cost more than on a wide face at this coverage. Only a metal atom that is added, bare or in a complex, may bond to spectators, and not if one of its ligands is their like. Any other bond to one counts as another species, and so as another step. Whether such a layer would form, or last at a process's temperature, isn't tested here.", "the_layer_alone_in_rev-vdW-DF2": {"copies_by_their_bonds": {"N to 3 Rh": 6, "N to 4 Rh": 4}}, "known_errors": ["Against 9 binding energies of H, O and small molecules on Ru, Rh and Ir, derived from measurements, the mean absolute error was 0.33 eV (29% of the mean size) in rev-vdW-DF2, 0.49 (43%) in r²SCAN+rVV10, 0.33 (29%) in optB88-vdW and 0.29 (25%) in RPBE. In rev-vdW-DF2, all of them were too strong. RPBE's error is mostly that of NH₃ and two alkanes, which it binds too weakly or not at all. In rev-vdW-DF2, 7 differences between them of over 0.2 eV (0.61 on average) were 25% off, and 100% had the right sign. So rev-vdW-DF2 missed our pass mark (0.2 eV and 25%, with differences under 50% off and 85% right in sign). Trends between faces are barely tested. No measured case had a halogen, a precursor or a large ligand, or was on Mo or a compound.", "In all 26 whole reactions that were checked against tabulated enthalpies (of metal halides, carbonyls and RuO₄), all four methods put the way from the gaseous precursor to the film too far uphill, by a mean 1.6 to 1.9 eV a molecule (47% to 57% of the mean size). Their spread doesn't show this error, and how it's shared among the steps is unknown.", "That check is of clean faces. Among spectators only two values were checked, water's binding among O on Ru and CO's barrier to burning among O on Rh (with 0.44 of a layer, against the measured 0.5), and the mean absolute error was 0.18 eV (20% of the mean size) in rev-vdW-DF2, 0.33 (37%) in r²SCAN+rVV10, 0.18 (21%) in optB88-vdW and 0.27 (30%) in RPBE. These are too few for a pass.", "A lower arrangement may exist. A fragment that is no step's reactant has seldom had such a start.", "Of 161 random states and tops on covered faces, a search twice as long from another seed found one lower by over 0.1 eV for 29 (18%), by 1.12 eV at most, and only a higher one for 25. It found one for 1 of the 2 that had none.", "In 14 random cases with no spin in the narrower cells, VASP's r²SCAN+rVV10 gave the saddles' heights over their two ends within 0.008 eV of this program's on average (1.0% of their mean size), and 0.04 eV at worst."], "search": "The learned potential PET-MAD relaxed 56 starts, and then 32 changes to the lowest. The starts brought the free molecule down onto the layer or into a hole in it, or took its poses from the clean face, so a lower form may lie behind a barrier. Another learned potential relaxed the lowest again. DFT relaxed 6 of the proposed structures. The given state is from one that was taken from the path of a step.", "reaction": "Rh(hfac)(CO)2(g) → Rh(hfac)(CO)2*", "its_energy_eV": {"covered": {"rev-vdW-DF2": -2.6, "r²SCAN+rVV10": -3.34, "optB88-vdW": -2.64, "signs": "differ, but only by RPBE's"}, "clean": {"rev-vdW-DF2": -4.04, "r²SCAN+rVV10": -4.8, "optB88-vdW": -4.08, "RPBE": -1.51}}, "rise_from_the_clean_face_eV": {"r²SCAN+rVV10": 1.45, "signs": "agree"}, "entrance": "PET-MAD pressed the molecule through the layer onto the slab and lifted it off in several ways, and DFT relaxed only the highest point of the lowest one or two, with the height of its centre held and springs that keep its bonds from stretching far, which can raise it. A point whose layer then moved by over 0.8 Å is passed over, so the easiest way in may be lower. It lay 3.2 Å from the slab, and at -0.52 eV against the free molecule in rev-vdW-DF2. So no clear barrier over the gas was seen, but the potential may hide one further in.", "in_rev-vdW-DF2": {"bonded": "Rh to 5 Rh; C to 1 Rh (×4); O to 1 Rh", "bonded_on_the_clean_face": "Rh to 5 Rh; C to 1 Rh (×4); O to 1 Rh", "bonds_to_the_slab_Å": {"Rh1–Rh(s)": [2.73, 2.77, 2.88, 2.93, 3.02], "C2–Rh(s)": [1.93], "C4–Rh(s)": [1.96], "C8–Rh(s)": [2.21], "C10–Rh(s)": [2.12], "O11–Rh(s)": [2.23]}, "own_bonds_Å": {"Rh1–C2": 2.05, "C2–O3": 1.19, "Rh1–C4": 1.99, "C4–O5": 1.18, "Rh1–O6": 2.18, "O6–C7": 1.27, "C7–C8": 1.44, "C8–C10": 1.49, "Rh1–O11": 2.15, "C10–O11": 1.39, "C10–C12": 1.53, "C12–F13": 1.36, "C12–F14": 1.36, "C12–F15": 1.36, "C7–C16": 1.54, "C16–F17": 1.35, "C16–F18": 1.36, "C16–F19": 1.35}, "bader_charge_e": -1.13, "bader_charges_e": {"Rh1": 0.55, "C2": 0.81, "O3": -1.11, "C4": 0.84, "O5": -1.1, "O6": -1.08, "C7": 0.83, "C8": -0.09, "C10": 0.47, "O11": -0.98, "C12": 1.71, "F13": -0.62, "F14": -0.65, "F15": -0.64, "C16": 1.73, "F17": -0.63, "F18": -0.64, "F19": -0.61}, "work_function_eV": {"the_layer_alone": 3.9, "with_it": 4.79}, "wavenumbers_cm-1": "41 53 54 57 64 74 80 85 91 93 98 132 142 178 185 216 224 232 242 267 309 340 353 362 404 405 425 445 450 455 471 494 503 511 548 566 614 652 680 736 767 816 884 959 1024 1046 1069 1084 1104 1131 1168 1203 1376 1458 1755 1808 3035", "to_the_nearest_spectators_Å": ["F17–H(l) 2.13", "O3–H(l) 2.25", "F14–H(l) 2.35"]}, "notes": ["Rh(hfac)(CO)2* is bound differently on the clean face (Rh to 5 Rh; C to 1 Rh (×4); O to 1 Rh), so the two faces' values are of unlike states."], "run_times": ["a search for a fragment's layers with the learned potential PET-MAD (200 atoms): 6,459 s on 16 vCPUs (Intel Xeon).", "anneals by molecular dynamics, and relaxations with a learned potential, and not DFT (140 atoms): 82 s on one shared H100.", "relaxations with a learned potential, and not DFT, 2 runs (140 to 159 atoms): 1 to 5 s each on one shared H100.", "rev-vdW-DF2 relaxation of a slab in our DFT code, 10 runs (140 to 159 atoms): 157 to 1,867 s each on 16 vCPUs (AMD EPYC, Intel Xeon).", "rev-vdW-DF2 single point on a slab in our DFT code, with a search for lower electronic states, 7 runs (140 to 159 atoms): 86 to 1,566 s each on 16 vCPUs (AMD EPYC, Intel Xeon).", "a search for a fragment's poses with the learned potential PET-MAD (139 atoms): 3,197 s on 16 vCPUs (Intel Xeon).", "a search for a fragment's poses among spectators with the learned potential PET-MAD (159 atoms): 2,956 s on 16 vCPUs (Intel Xeon).", "r²SCAN+rVV10 single point on a slab in our DFT code, with a search for lower electronic states, 4 runs (140 to 159 atoms): 363 to 1,263 s each on 16 vCPUs (AMD EPYC, Intel Xeon).", "optB88-vdW single point on a slab in our DFT code, with a search for lower electronic states, 4 runs (140 to 159 atoms): 187 to 289 s each on 16 vCPUs (AMD EPYC, Intel Xeon).", "RPBE single point on a slab in our DFT code, with a search for lower electronic states, 4 runs (140 to 159 atoms): 122 to 161 s each on 16 vCPUs (AMD EPYC, Intel Xeon).", "rev-vdW-DF2 force constants of an adsorbate by finite differences in our DFT code, 4 runs (159 atoms): 1,722 to 4,552 s each on 16 vCPUs (AMD EPYC, Intel Xeon).", "rev-vdW-DF2 relaxation with a molecule's height held in our DFT code, with the learned potential PET-MAD choosing the steps (159 atoms): 796 s on 16 vCPUs (AMD EPYC)."]}